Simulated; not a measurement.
{"formula": "In2S3", "space_group": "R-3c", "property": "point defect", "of": {"defect": "Mg on In's site"}, "method": {"name": "HSE06 supercell at one k-point, with the atoms held where r²SCAN left them after a search in PBEsol, and corrected for its size", "program": "VASP 6.6.1, with our DFT code for the band gap and the permittivities, and pydefect 0.10.1 for the correction", "known_error": "Only two deep acceptors' levels were checked, which were 0.06 and 0.13 eV deeper than measured; it binds localised holes less deeply than our study in r²SCAN, by up to 2 eV in the widest gaps."}, "notes": ["Charges from +3 to −1 were calculated, in a supercell of 50 atoms whose images lie 9.6 Å apart. There, at one mean-value k-point, away from Γ, VASP relaxed 18 defect structures with PBEsol, and then, with r²SCAN, the best at each charge that the defect held. A relaxation stops, often at its first step in the second functional, once it is predicted to gain under 4 meV more in the first or 8 meV in the second, and that gain is counted. One that runs out of steps may have up to 50 meV left. The size correction (after Kumagai and Oba) uses a static permittivity of 17 to 22 by axis.", "The remaining notes are on the crystal's structure and ground state.", "The measured crystal that matches it was made under high pressure, and may be only metastable at normal pressure.", "A real form can lie above another if it is made at high pressure or temperature. DFT can also misrank two forms, as r²SCAN puts rutile above anatase, and hcp Co above bcc."], "caution": "Some of these results are doubtful; see the notes after them.", "values": {"host_band_gap_eV": 1.39, "stable_charges": [3, 1, -1], "transition_levels": [{"charges": "+3/+1", "above_valence_band_eV": 0.57, "below_conduction_band_eV": 0.82}, {"charges": "+1/-1", "above_valence_band_eV": 0.81, "below_conduction_band_eV": 0.58}]}, "structure": {"cell": {"a": 6.6, "c": 17.729}, "sites": [["In", "12c", 0, 0, 0.1456], ["S", "18e", 0.2996, 0, 0.25]], "relaxed_in": "r²SCAN", "starting_structure": "a measured one from the Crystallography Open Database"}, "ground_state": {"method": "r²SCAN", "program": "our DFT code", "energy_above_hull_meV_per_atom": 21, "magnetic_order": "none"}, "notes_on_the_results": {"notes": ["VASP then ran HSE06 on four of the defect's structures and on the perfect cell, with the atoms held. Those are the states that were stable in r²SCAN or might become so, and the hybrid hasn't tested any other charge. The valence-band top is the perfect cell's highest level, moved by r²SCAN's step from its k-point to the true top, and the gap of 1.4 eV is HSE06's by our DFT code.", "As the Fermi level rises through the gap, the defect's charge goes from +3 to +1, then −1. (+3/+1) lies 0.57 eV above the valence-band top and 0.82 eV below the conduction-band bottom. It takes more than one electron at once (negative U), and there the charge +2 lies at most 0.57 eV higher (as +1 with a free hole). (+1/−1) lies 0.81 eV above the valence-band top and 0.58 eV below the conduction-band bottom. It takes more than one electron at once (negative U), and there the charge 0 lies 0.57 eV higher by a hydrogen-like estimate.", "Counting from the valence-band top, the study from r²SCAN's energies, in the same gap, has (+3/+1) at 0.48 eV; (+1/−1) at 0.70 eV. Not all of that study's levels are settled.", "At a charge of −1, it has 6 S at 2.55 to 2.67 Å, where In had 6 S at 2.57 to 2.71 Å. At a charge of +1, it has 6 S at 2.52 to 2.92 Å, where In had 6 S at 2.57 to 2.71 Å, and one S atom has moved 1.2 Å off its site. At a charge of +3, it has 5 S at 2.39 to 2.66 Å, where In had 6 S at 2.57 to 2.71 Å (of which 1 S is now 2.98 Å away), and lies 0.4 Å off the site, and one S atom has moved 2.0 Å off its site.", "This Mg has no valence electron left to give once the defect's charge is −1, so at +1 and +3 the further holes are on the host's atoms, some of which may have formed a new bond. Only the nearest neighbours are listed, so longer bonds may be left out.", "The remaining notes are on the crystal's structure and ground state.", "The crystal lies 21 meV per atom above another structure of this formula, a measured one (COD 4000813) in space group I4_1/amd.", "At its size, the gap in r²SCAN is typically 20 to 40% too narrow, by our tests, and can be under half the real one."]}, "run_times": {"this_property": ["Our DFT code, r²SCAN single point (10 atoms, 50 k-points): 3 s on 4 vCPUs (AMD EPYC 9R45).", "Our DFT code, HSE06 single point with band energies (10 atoms, 4×4×4 k-mesh, bands at 2 k-points): 26 s on 16 vCPUs (AMD EPYC).", "Our DFT code, r²SCAN single point with band energies (10 atoms, 108 k-points, bands at 4 k-points): 4 s on 4 vCPUs (AMD EPYC 9R45).", "Our DFT code, r²SCAN DFPT Γ-point phonons, permittivity and Born charges with their ground state (10 atoms, 100 k-points, 8×8×8 k-mesh for the density and further k-points of its own for the field's response): 2.5 min on 4 vCPUs (Intel Xeon 6975P-C).", "pydefect, finite-size charge corrections, 26 runs: 2 to 3 s each on 4 vCPUs, summing to 59 s.", "Its runs, timed or not, include those on the perfect crystal, and the semilocal search for the defect's structures."]}}